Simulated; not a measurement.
{"formula": "Sc13Mg2", "space_group": "P-1", "property": "Bader charges", "method": {"name": "r²SCAN, with Bader's analysis of an all-electron density by linearised augmented plane waves (LAPW), on the structure that was relaxed by PAW", "program": "The DFT code, after a first analysis in the DFT code", "known_error": "LAPW is used since a first analysis by PAW showed a very flat density between the atoms. There a small change of the density can create, remove or multiply the electrons outside the atoms, and the DFT code warns that even a small error or strain can change an atom's charge by over 1 e. We give no figure for LAPW's own error, and these values are for one functional, one volume and one k-mesh, and for its default basis. A larger basis can still change or remove a faint maximum."}, "notes": ["Sites are numbered by element in the order of the structure's list, and are given only where an element's atoms differ by 0.05 e or more.", "A Bader charge is not an oxidation state: in a salt it's usually smaller, and in an alloy it also counts how the atoms share the space.", "Our own script averages the atoms' charges, and gives any maximum of the density on a bond between two like atoms of a non-metal or metalloid to those atoms.", "Electrons between the atoms, as in an electride, count as an atom's unless the density has a maximum there."], "caution": "The crystal's structure or ground state is in some doubt; see the notes after the results.", "values": {"mean_charges_e": {"Sc": 0.19, "Mg": -1.21}, "charges_of_unlike_sites_e": {"Sc1": 0.01, "Sc2": -0.06, "Sc3": -0.22, "Sc4": 0.32, "Sc5": 0.1, "Sc6": 0.58, "Sc7": 0.48}, "mean_basin_volumes_Å3": {"Sc": 23.8, "Mg": 30.4}}, "structure": {"cell": {"a": 6.281, "b": 7.958, "c": 8.272, "alpha": 65.74, "beta": 79.2, "gamma": 83.05}, "sites": [["Sc", "1a", 0, 0, 0], ["Sc", "2i", 0.1233, 0.4834, 0.7576], ["Sc", "2i", 0.197, 0.2209, 0.1554], ["Sc", "2i", 0.254, 0.9457, 0.5757], ["Sc", "2i", 0.3155, 0.6691, 0.9721], ["Sc", "2i", 0.3809, 0.4064, 0.3873], ["Sc", "2i", 0.4761, 0.14, 0.7968], ["Mg", "2i", 0.0645, 0.75, 0.3832]], "relaxed_in": "r²SCAN", "starting_structure": "a calculated one from the Alexandria database"}, "ground_state": {"method": "r²SCAN", "program": "dft", "energy_above_hull_meV_per_atom": 66, "magnetic_order": "ferromagnetic", "kind_of_order_is_decided_in_this_method": false}, "notes_on_the_results": {"notes": ["LAPW finds no maxima of the density that belong to no atom, but a small change of the density could create some.", "A run by PAW on the same build, with a cutoff of 700 eV, has no electrons outside the atoms, and the same charges within 0.01 e.", "The LAPW run was spin-polarised, and its cell of 15 atoms ended with an absolute magnetisation of 7.18 μB, for the first analysis's 7.14.", "The remaining notes are on the crystal's structure and ground state.", "The magnetic order is undecided, since the lowest states are too close to rank with confidence. DFT often gives a metal weak moments that the real one lacks, so this one's may not be real."]}, "run_times": {"this_property": ["r²SCAN single point with Bader charges (15 atoms, 288 k-points, spin-polarised): 83 s on 16 vCPUs (AMD EPYC).", "r²SCAN all-electron LAPW single point with Bader charges (15 atoms, 288 k-points, spin-polarised): 9.9 min on 16 vCPUs (Intel Xeon).", "r²SCAN single point with Bader charges (15 atoms, 288 k-points, spin-polarised, 700 eV cutoff): 7.8 min on 4 vCPUs (Intel Xeon).", "Together these used 3.5 vCPU-hours."]}}